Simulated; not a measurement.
{"formula": "NaNO2", "space_group": "Imm2", "property": "the elastic constants, and the bulk, shear and Young's moduli", "method": {"name": "small strains, starting from the crystal as relaxed in MS2", "program": "VASP 6.6.1", "run_in": "MS2", "as_run": ["VASP strained the relaxed crystal, in MS2."], "by_quantity": ["bulk modulus: MS2, Hill's mean"], "in_general": "The cell is strained slightly along each independent direction, its atoms are relaxed, and the elastic constants are read from the stresses, in the ground state's own method and magnetic order. The moduli are Hill's means for a dense polycrystal at 0 K. They say how a perfect crystal gives at first, and nothing of when it yields or breaks. Our DFT code, VASP or ABINIT gives the forces and stresses, and our own scripts fit the constants to them. Outside our DFT code they also relax the atoms, and they correct VASP's stress for its cutoff."}, "notes": ["VASP strained the relaxed crystal, in MS2."], "values": {"bulk_modulus_in_GPa": 29, "shear_modulus_in_GPa": 13, "Young's_modulus_in_GPa": 34}, "structure": {"cell": {"a": 3.527, "b": 5.382, "c": 5.514}, "sites": [["Na", "2a", 0, 0, 0], ["N", "2a", 0, 0, 0.464], ["O", "4d", 0, 0.1964, 0.5882]], "relaxed_in": "MS2", "starting_structure": "a measured one from the Crystallography Open Database"}, "notes_on_the_results": {"notes": ["Elastic constants in GPa (atoms relaxed under strains of about 1%, x along a and y in the plane of a and b): C₁₁ = 35.1, C₁₂ = 22.8, C₁₃ = 12.6, C₂₂ = 74.5, C₂₃ = 14.9, C₃₃ = 68.7, C₄₄ = 14.3, C₅₅ = 6.0, C₆₆ = 10.7.", "A polycrystal, by Hill's mean: bulk modulus 29.3 GPa, shear modulus 13.0 GPa, Young's modulus 34.0 GPa, Poisson's ratio 0.31."]}, "run_times": {"this_calculation": ["The learned potential PET-OMat, finite-difference Hessian to precondition DFT's relaxation, 7 runs (4 atoms): 8 to 12 s each on 4 vCPUs (AMD EPYC), summing to 76 s.", "VASP, MS2 relaxation in a fixed cell for the elastic constants, 6 runs (4 atoms, 384 k-points): from 2.2 min (5 steps) to 3.1 min (7 steps) on 16 vCPUs (AMD EPYC), summing to 16 min.", "VASP, MS2 relaxation in a fixed cell for the elastic constants (4 atoms, 384 k-points, 2 steps): 77 s on 4 vCPUs (AMD EPYC).", "Together these used 4.4 vCPU-hours."]}}